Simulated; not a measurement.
{"formula": "BaReH9", "space_group": "Cmcm", "property": "electronic permittivity and Born charges", "method": {"name": "HSE06 perturbation theory, with the ions held, on the structure from r²SCAN", "program": "dft", "known_error": "In our tests of HSE06 on 19 crystals without moments, the electronic permittivity was typically 2% from the measured one, and at worst 35% too low."}, "notes": ["The indices and the reflectance, at normal incidence, hold well below the gap and above the vibrations, and the polarisability is by Clausius and Mossotti's relation. A single permittivity is a mean over directions, and the single index and the reflectance follow from the mean electronic permittivity. The principal indices are listed lowest first, and the birefringence is their spread.", "Tensors have x along a and y in the plane of a and b, and a Born tensor is that of the atom at its site's listed position, with a row for each direction of the field. An element's sites are numbered in the structure's order.", "The structure's stability wasn't tested in HSE06.", "The values leave out spin–orbit coupling.", "The remaining notes are on the crystal's structure and ground state.", "The gap in r²SCAN is typically 20 to 30% too narrow, by our tests.", "With spin–orbit coupling a gap in r²SCAN is usually too narrow, so it needn't be nearer the real one than the gap without."], "caution": "Some of these results are doubtful; see the notes after them.", "values": {"electronic_permittivity": 3.52, "refractive_index": 1.87, "principal_refractive_indices": [1.859, 1.868, 1.898], "birefringence": 0.04, "reflectance_below_the_gap": 0.093, "electronic_polarisability_Å3_per_formula_unit": 12.3, "electronic_permittivity_tensor": [[3.45, 0, 0], [0, 3.49, 0], [0, 0, 3.6]], "born_charges_e": [{"site": "Ba", "mean": 2.74, "tensor": [[2.68, 0, 0], [0, 2.57, -0.01], [0, -0.08, 2.96]]}, {"site": "Re", "mean": -1.6, "tensor": [[-1.31, 0, 0], [0, -1.68, 0], [0, 0, -1.79]]}, {"site": "H1", "mean": -0.09, "tensor": [[0.25, 0, 0], [0, -0.67, 0], [0, 0, 0.15]]}, {"site": "H2", "mean": -0.08, "tensor": [[0.13, 0, 0], [0, 0.04, 0.34], [0, 0.37, -0.39]]}, {"site": "H3", "mean": -0.19, "tensor": [[-0.42, -0.47, 0], [-0.48, -0.21, 0], [0, 0, 0.07]]}, {"site": "H4", "mean": -0.13, "tensor": [[-0.26, 0.15, 0.4], [0.16, 0.04, -0.2], [0.4, -0.19, -0.17]]}]}, "structure": {"cell": {"a": 5.287, "b": 9.145, "c": 9.363}, "sites": [["Ba", "4a", 0, 0, 0], ["Re", "4c", 0, 0.3334, 0.25], ["H", "4c", 0, 0.1527, 0.25], ["H", "8f", 0, 0.4234, 0.0946], ["H", "8g", 0.225, 0.4652, 0.25], ["H", "16h", 0.2281, 0.2656, 0.1411]], "relaxed_in": "r²SCAN", "starting_structure": "a calculated one from the Open Quantum Materials Database"}, "ground_state": {"method": "r²SCAN", "program": "dft", "energy_above_hull_meV_per_atom": 0, "magnetic_order": "none"}, "notes_on_the_results": {"notes": ["Those differ slightly, which adds to the error of any difference between the runs, and can by itself fail a check.", "The field's k-mesh was a little too coarse. So HSE06's response is corrected by two thirds of the change that r²SCAN shows from that mesh to a converged one, since HSE06's electronic permittivity changed by about that share in our tests. Uncorrected, the mean electronic permittivity is 3.49."]}, "run_times": {"this_property": ["HSE06 single point (22 atoms, 16 k-points): 12 s on 16 vCPUs (Intel Xeon).", "HSE06 DFPT permittivity and Born charges with their ground state (22 atoms, 16 k-points): 6.6 min on 16 vCPUs (Intel Xeon).", "r²SCAN DFPT permittivity and Born charges with their ground state (22 atoms, 16 k-points): 24 s on 16 vCPUs (Intel Xeon).", "r²SCAN DFPT permittivity and Born charges with their ground state (22 atoms, 48 k-points, further k-points of its own for the field's response): 8 s on 16 vCPUs (AMD EPYC).", "Together these used 1.9 vCPU-hours."]}}